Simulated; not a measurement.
{"formula": "Yb2Te2S2O13", "space_group": "P-1", "property": "altermagnetism and spin splitting", "method": {"name": "r²SCAN", "program": "dft", "known_error": "Its classing of a given order agreed with a second analysis for all 137 antiferromagnets in our tests, so it is as sure as the calculated order and structure."}, "notes": ["These values belong to the calculated collinear order, which may well not be the real one, and another order would have others.", "The values leave out spin–orbit coupling.", "The remaining notes are on the crystal's structure and ground state.", "r²SCAN binds trivalent Yb too weakly, by about 0.6 eV for each Yb atom beyond its usual error, and divalent YbCl₂ by 0.4, in our tests against measurement. It also puts Yb's filled 4f levels too high, which narrows the gap of a compound of divalent Yb or closes it.", "Beside the open 4f shell of trivalent Ce, Eu or Yb, the gap in r²SCAN usually opens at the 4f levels, and was 4 to 8 times too narrow in our tests on five oxides.", "With spin–orbit coupling a gap in r²SCAN is usually too narrow, so it needn't be nearer the real one than the gap without.", "r²SCAN can choose the wrong magnetic order, or give one to a crystal that really has none."], "caution": "The crystal's structure or ground state is in some doubt; see the notes after the results.", "values": {"is_altermagnet": false, "largest_spin_moment_within_a_sphere_μB": 0.95}, "structure": {"cell": {"a": 5.346, "b": 8.232, "c": 13.24, "alpha": 88.9, "beta": 87.7, "gamma": 72.56}, "sites": [["Yb", "2i", 0.0935, 0.2328, 0.3801], ["Yb", "2i", 0.2369, 0.2226, 0.8741], ["Te", "2i", 0.4455, 0.5758, 0.3653], ["Te", "2i", 0.4573, 0.4464, 0.117], ["S", "2i", 0.1097, 0.0854, 0.1267], ["S", "2i", 0.2695, 0.0739, 0.6217], ["O", "2i", 0.0438, 0.1908, 0.219], ["O", "2i", 0.112, 0.9776, 0.8952], ["O", "2i", 0.1263, 0.5892, 0.1331], ["O", "2i", 0.1435, 0.1599, 0.7153], ["O", "2i", 0.1576, 0.9389, 0.5945], ["O", "2i", 0.1563, 0.1971, 0.0441], ["O", "2i", 0.2208, 0.2045, 0.54], ["O", "2i", 0.256, 0.5623, 0.5745], ["O", "2i", 0.3079, 0.4034, 0.3323], ["O", "2i", 0.3489, 0.9422, 0.1411], ["O", "2i", 0.3906, 0.4058, 0.9616], ["O", "2i", 0.4111, 0.4173, 0.7713], ["O", "2i", 0.4457, 0.9965, 0.3653]], "relaxed_in": "r²SCAN", "starting_structure": "a measured one from the Crystallography Open Database"}, "ground_state": {"method": "r²SCAN", "program": "dft", "energy_above_hull_meV_per_atom": 0, "magnetic_order": "antiferromagnetic", "kind_of_order_is_decided_in_this_method": false}, "notes_on_the_results": {"notes": ["In the calculated order, spins are opposed in all of the Yb2–Yb2 pairs at 5.15 Å and in all of the Yb1–Yb1 pairs at 5.23 Å. An element's sites are numbered as they come in the structure. The real crystal's pattern can be another.", "It isn't an altermagnet, since an inversion takes one spin's atoms to the other's, which makes the two spins' bands the same at every k-point. None of the orders that were searched is one.", "The remaining notes are on the crystal's structure and ground state.", "The magnetic order is undecided, since the lowest states are too close to rank with confidence.", "The ground state's band edges weren't searched for again with spin–orbit coupling, so its gap with that may be too wide."]}}